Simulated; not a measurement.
{"formula": "Sr3Al2MoO9", "space_group": "P-3m1", "property": "orbital make-up of the electronic states", "method": {"name": "r²SCAN, with Löwdin's projections of the states", "program": "our DFT code", "known_error": "In our tests on 61 crystals, our DFT code and VASP agreed within 0.05 eV on a centre and 1 point on a share nine times in ten, but another choice of orbitals often changes a share by 10 to 60% of itself, and typically moves a centre by 0.1 eV, or by 0.3 for an early metal's d and 0.7 for a metal's p."}, "notes": ["Our DFT code projects the states on free atoms' orbitals, made orthogonal by Löwdin's method, and our own script averages over energy, so counts and shares are approximate.", "A shell's centre is the mean energy of the middle 80% of its filled states, over all its element's atoms, and its marks are the means around their 10% and 90% points. Its count includes its share of the bonds, so a formally empty shell has one too.", "What a shell has below the lowest energy that is counted, as in the 2s bands of N, O and F, is left out, so its count can be short.", "Energies are from the valence-band top, and states are counted down to −12 eV. A shell may have gaps between its marks, so its centre is a mean and needn't be a level. Weight in a distant band can pull a mark far out, and the centre too.", "The shares of the highest filled and the lowest empty state are means over any states that are degenerate with them. Those within 0.3 eV can differ, since a flatter band nearby can outweigh that state.", "The rest of the states lies in shells that aren't named, such as most elements' outer s, or in no orbital, as between the atoms. Most metals' empty p shells aren't projected on, so their neighbours' counts and shares take in part of that weight.", "The empty d shell of Sr is projected on for the shares, and not for the counts.", "The d shell of Sr is wide enough to take in part of the neighbours' states, so its weight in the filled states can be too high.", "The remaining notes are on the crystal's structure and ground state.", "The gap in r²SCAN is typically 20 to 30% too narrow, by our tests."], "values": {"filled_shells": {"Al 3p": {"electrons_per_atom": 0.7, "centre_eV": -4.28, "lower_mark_eV": -6.1, "upper_mark_eV": -2.1}, "Mo 4d": {"electrons_per_atom": 3.4, "centre_eV": -5.26, "lower_mark_eV": -6.5, "upper_mark_eV": -3.6}, "O 2p": {"electrons_per_atom": 5.1, "centre_eV": -2.78, "lower_mark_eV": -5.5, "upper_mark_eV": -0.9}}, "shares_within_0.3_eV_of_the_valence_band_top_percent": {"O 2p": 96, "Sr 4d": 3, "the rest": 1}, "shares_within_0.3_eV_of_the_conduction_band_bottom_percent": {"Mo 4d": 61, "O 2p": 30, "Sr 4d": 4, "Al 3p": 1, "the rest": 4}, "shares_of_the_highest_filled_state_percent": {"O 2p": 99, "the rest": 1}, "shares_of_the_lowest_empty_state_percent": {"Mo 4d": 62, "O 2p": 27, "Sr 4d": 3, "Al 3p": 2, "the rest": 7}}, "structure": {"cell": {"a": 5.422, "c": 6.67}, "sites": [["Sr", "1a", 0, 0, 0], ["Sr", "2d", "1/3", "2/3", 0.3167], ["Al", "2d", "1/3", "2/3", 0.8526], ["Mo", "1b", 0, 0, 0.5], ["O", "3e", 0.5, 0, 0], ["O", "6i", 0.167, 0.833, 0.6651]], "relaxed_in": "r²SCAN", "starting_structure": "a calculated one from the Alexandria database"}, "ground_state": {"method": "r²SCAN", "program": "our DFT code", "energy_above_hull_meV_per_atom": 2, "magnetic_order": "none"}, "run_times": {"this_property": ["Our DFT code, r²SCAN single point with density of states, 2 runs (15 atoms, 144 k-points, 1,296-point k-mesh for the density of states): 12 to 18 s each on 16 vCPUs (AMD EPYC).", "Of these, the runs added for the analysis of the shells (methods run: r²SCAN) used 3.2 vCPU-minutes.", "Of these, the runs added for the analysis of the band edges (methods run: r²SCAN) used 4.8 vCPU-minutes.", "A calculation may also rest on runs that weren't added for it."]}}